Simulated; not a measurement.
{"formula": "YScIn2", "space_group": "P4/mmm", "property": "optical response and colour of a metal", "method": {"name": "r²SCAN", "program": "dft", "known_error": "In our tests on 21 metals, its reflectance near 633 nm missed the measured one by 4 percentage points in the median, but by 19 to 28 in copper, TiN and AuAl₂, and in an earlier test by 38 in VN."}, "notes": ["The spectrum is that of independent particles, without local fields or spin–orbit coupling. The free electrons' damping isn't calculated, but taken as 0.1 eV. The transitions between bands are smeared by 0.1 eV, and their lifetimes, which would smooth peaks and dips, are left out.", "A reflectance is a flat surface's at normal incidence, and the colour is that of its mirror reflection in daylight. They and ε are means over polarisations. The film is free-standing and has that mean ε, and the sunlight is AM1.5G. The sphere is far smaller than the wavelength, and a value for a range is a mean over photon energy. The dip is the lowest clear local minimum from 390 to 750 nm, and its place is only rough.", "These are the figures of the magnetic order that is given, and can change much with that order. The plasma energy and colour can be far off if the moments are false.", "The lowest plasmon is taken as the first energy at which ε₁ rises through zero with an ε₂ under 2, or under 5 if that zero is sharp. The strongest peak of energy loss can lie far higher. Over 8 eV ε₁ often grazes zero, so the plasmon can be many eV wide, and another zero could have counted. Its energy hasn't been tested against measurement.", "The remaining notes are on the crystal's structure and ground state.", "r²SCAN can give a metal moments that are too large, or that the real one lacks, and can choose the wrong order."], "values": {"unscreened_plasma_energy_of_free_electrons_eV": 3.91, "least_unscreened_plasma_energy_over_polarisations_eV": 3.52, "polarisation_of_plasmon_and_onset": "across c", "lowest_plasmon_eV": 12.65, "interband_onset_eV": null, "reflectance_percent": {"450 nm": 51, "550 nm": 51, "633 nm": 48, "650 nm": 47}, "permittivity_at_633_nm": {"ε1": 5.0, "ε2": 18}, "dip_in_reflectance": {"wavelength_nm": 670, "reflectance_percent": 47}, "interband_ε2": {"0.5 eV": 36, "0.75 eV": 32, "1 eV": 27, "1.25 eV": 17, "1.5 eV": 17, "2 eV": 18, "3 eV": 13, "5 eV": 8.1}, "colour_CIELAB": {"L*": 76, "a*": -2, "b*": -1, "C*": 2}, "sunlight_absorbed_by_an_opaque_piece_percent": 46, "daylight_through_a_10_nm_film_percent": 24, "width_of_hyperbolic_range_eV": 0.0, "absorption_of_a_small_sphere_in_water_um2_per_um3": {"400 to 700 nm": 15, "700 to 1350 nm": 7.1}, "mean_interband_ε2_from_800_to_2500_nm": 25}, "structure": {"cell": {"a": 4.695, "c": 4.425}, "sites": [["Y", "1a", 0, 0, 0], ["Sc", "1c", 0.5, 0.5, 0], ["In", "2e", 0, 0.5, 0.5]], "relaxed_in": "r²SCAN", "starting_structure": "a calculated one from the Alexandria database"}, "ground_state": {"method": "r²SCAN", "program": "dft", "energy_above_hull_meV_per_atom": 20, "magnetic_order": "antiferromagnetic"}, "notes_on_the_results": {"notes": ["The free electrons' plasma energy is 3.91 eV (4.1 across c and 3.5 along c). The plasmon is given for light polarised across c, where the crystal conducts best. That polarisation's ε₁ first rises through zero at 1.39 eV, but with an ε₂ of 19 that is too damped to count as a plasmon. The lowest zero that is sharp, or has little loss, is the plasmon at 12.65 eV.", "For light polarised across c, the ε₂ of the transitions between bands is already over 1 at 0.3 eV, the lowest energy that is looked at, so no onset is given. A clear window, in which it stays under 1 just above the plasmon, is looked for only where the plasmon lies under 5 eV.", "At 633 nm, depending on the polarisation, it reflects 49% across c and 46% along c, a contrast of 4 points by the unrounded values.", "The absorption of a small sphere of it in water has no strong, clear peak between 0.5 and 5 eV, but rises to 63 μm² per μm³ by 5 eV. The sphere's plasmon needs ε₁ near −3.5 and a small ε₂.", "From 4.48 eV to 5.16 eV, ε₁ is negative for one polarisation and positive for another, and that is the widest of several such stretches. But to count as hyperbolic it has to be larger in size than ε₂ in both, and no such range is 0.05 eV wide. Within that stretch it comes nearest at 4.92 eV, where ε is −3.9 + 8.0i across c and 0.62 + 8.2i along c."]}, "run_times": {"this_property": ["r²SCAN single point with independent-particle optics (8 atoms, 1,152 k-points, 125 bands, k·p interpolation between the k-points, spin-polarised): 98 s on 16 vCPUs (AMD EPYC)."]}}